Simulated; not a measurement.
{"property": "formation energy and charge levels of a defect in a 2D semiconductor or insulator", "host": "monolayer PdSe₂ (pentagonal)", "formula": "PdSe2", "defect": "As on a site of Se", "symbol": "As_Se", "series": ["Atoms on a site of Se, in monolayer PdSe₂, with what is put in changing", "Monolayers with As on the site of an anion, with the host changing"], "method": "Plane-wave PAW DFT in our DFT code, on a free-standing monolayer that repeats only in its plane, with no symmetry and no vibrations. r²SCAN+rVV10 made 58 rough relaxations in a cell of 48 sites at one k-point, from different sites, remade bonds, random moves and net spins, and from the lowest neutral shapes among 120 relaxations in the learned potential PET-MAD and in another. r²SCAN+rVV10 relaxed the lowest few at each charge in the main cell of 72 sites at Γ, and HSE06, which has no dispersion here, relaxed the lowest few of those, and each charge's shape at the next. r²SCAN+rVV10 also tried HSE06's lowest. rev-vdW-DF2 relaxed only r²SCAN+rVV10's lowest, or failing that HSE06's. Each of these three functionals has its own lattice, which is held. Forces were brought under 0.025 eV/Å. The charges from −2 to +2 were tried. The screened hybrid is a single point on HSE06's structure. It is r²SCAN with a share of exact exchange that follows the sheet's calculated screening, from 7% at short range to 100% at long range. Spin–orbit coupling is only in the values that name it, which are single points with any moment along the normal. Each listed charge's lowest state in the main cell was tested by our DFT code's search for lower electronic states. A charged cell is corrected to a lone defect by our own form of the dielectric-slab correction (after Komsa and others, Phys. Rev. X 4, 031044), with r²SCAN+rVV10's static polarisabilities and the far atoms' potentials.", "lab_check_and_known_error": "This kind missed its lab check for levels, sites and ionisation energies, and passed it for the type of doping. The levels were measured by tunnelling in Mo and W dichalcogenides on substrates, while these sheets are free, and are themselves uncertain by 0.1 to 0.35 eV. With spin–orbit shifts added, HSE06's one-electron levels missed 21 measured depths by 0.30 eV on average (14% of the gap, against a mark of 10%), mostly by being shallower, and ordered 87% of clearly different pairs rightly. Its charge transition levels missed 12 by 0.29 eV (15%), the screened hybrid's by 0.27 (14%), and both ordered only 55% rightly. HSE06 had the measured type of doping in 24 of 26 cases, and the site, shape or spin in 10 of 14, some of them measured on thicker crystals, and two hosts' ionisation energies missed by 3% on average. Before doubtful measurements were set aside those were 25 of 29, 10 of 15 and, for three hosts, 6%. No formation energy was checked against a measurement. In r²SCAN+rVV10, and mostly in Mo and W dichalcogenides, a cell about twice as large moved formation energies and levels by 0.02 eV on average (under 1% of the mean energy or gap), though a shallow carrier's can move by 0.2. In that functional VASP repeated 49 formation energies to 0.02 eV on average (0.7% of their mean size), and 99 levels to under 0.01 eV (0.3% of the gap). In 59 cases from across this kind, a search with three times the starts found an HSE06 state that was over 0.1 eV lower (4% of a typical gap) at 10 of 195 charges, by up to 0.85 eV, though at none in a Mo or W dichalcogenide.", "definitions": "A defect counts as named while its guests stay near their sites and no other atom leaves its own by most of a bond. Other defects of the same atoms, such as swaps, weren't searched in full. Charge transition levels are thermodynamic, between the lowest shapes and spins found at each charge, and include the weakly screened energy of charging a sheet in vacuum. Of the band gaps, only the screened hybrid's and G₀W₀'s have that energy too, so a level just beyond another method's edge (a negative depth) can be inside a free sheet's gap. The screened hybrid's depths can be a few tenths of an eV too large, as its gap is mostly wider than G₀W₀'s and lacks spin–orbit coupling. A substrate or a dielectric would narrow the gap, and make donors and acceptors shallower. A carrier spreads over the cell if its mean weight on the outer half of the atoms is over 60% of that on all. A charge that is only such a carrier isn't counted, and a method that doesn't hold a charge has no value for its levels. A defect that is positive at mid-gap acts as a donor, and one that is negative as an acceptor, while a neutral one may still be a deep trap. There two charges are given where a level lies within 0.1 eV, and a neutral defect's spread carrier counts as given up. The screening length is 2π times the in-plane polarisability. One-electron levels are Kohn–Sham eigenvalues above that method's valence band, aligned by the far atoms with no charge correction. They're among the ten bands on either side of the last filled one, less those that spread over the cell. Without spin or spin–orbit coupling each holds two electrons. HSE06's solid reservoirs have r²SCAN+rVV10's cells, which are scaled to its own minimum unless they hold layers, chains or molecules. In a limit that is rich in one of the host's elements, the monolayer sets the other's, and no further compound is considered. A method in which the monolayer is unstable against its elements has no such limits. Heights count from the bent sheet, and nearest atoms are in Å from the defect's middle, with z along the normal. Moments are Hirshfeld's. A small v is a vacancy.", "notes": ["HSE06 suits metals poorly, so its formation energies that rest on metallic Pd are less sure, though the levels don't rest on that. In HSE06, r²SCAN+rVV10 and rev-vdW-DF2 that metal has a cohesion of about 3.0, 4.4 and 4.0 eV an atom.", "At the charge +2, r²SCAN+rVV10 didn't hold a further hole at the defect.", "At the charge -2, r²SCAN+rVV10 didn't hold a further electron at the defect.", "In HSE06 the charge +1 is stable over less than 0.15 eV, which is within the method's error."], "host_values": {"lattice_constants_Å": {"HSE06": [5.681, 5.846], "r²SCAN+rVV10": [5.642, 5.846], "rev-vdW-DF2": [5.678, 5.882]}, "bonds_in_HSE06_Å": {"Se–Se": [2.37], "Pd–Se": [2.43, 2.44]}, "band_gap_eV": {"HSE06": 2.21, "screened hybrid": 2.8, "r²SCAN+rVV10": 1.61, "rev-vdW-DF2": 1.39, "r²SCAN+rVV10 with spin–orbit coupling": 1.6, "G₀W₀ from r²SCAN, on HSE06's structure": 2.54}, "valence_band_from_the_vacuum_eV": {"HSE06": -5.97, "screened hybrid": -6.3, "r²SCAN+rVV10": -5.61, "rev-vdW-DF2": -5.6, "r²SCAN+rVV10 with spin–orbit coupling": -5.61}, "static_screening_length_in_r²SCAN+rVV10_Å": 28.5, "formation_energy_eV_per_formula_unit": {"HSE06": -1.3, "r²SCAN+rVV10": -0.51, "rev-vdW-DF2": -0.38}}, "formation_energy_when_neutral_eV": {"from solid As (R-3m) and solid Se (P3_121)": {"HSE06": 0.77, "r²SCAN+rVV10": 0.72, "rev-vdW-DF2": 0.7}, "on the two limits": "They are lower bounds, since a guest's own compounds with the host's elements may form first, which can raise them by several eV.", "Se-rich, with As from solid As (R-3m)": {"HSE06": 0.77, "r²SCAN+rVV10": 0.72, "rev-vdW-DF2": 0.7}, "Pd-rich, with As from solid As (R-3m)": {"HSE06": 0.12, "r²SCAN+rVV10": 0.47, "rev-vdW-DF2": 0.51}}, "charge_with_the_Fermi_level_at_mid_gap": {"HSE06": "0", "screened hybrid": "0", "r²SCAN+rVV10": "0", "rev-vdW-DF2": "0"}, "charges_stable_within_the_gap": {"HSE06": [1, 0, -1], "screened hybrid": [1, 0, -1]}, "charge_transition_levels": [{"transition": "(+1/0)", "from_the_vacuum_eV": {"HSE06": -5.93, "screened hybrid": -5.93, "r²SCAN+rVV10": -5.79, "rev-vdW-DF2": -5.76, "r²SCAN+rVV10 with spin–orbit coupling": -5.78}, "above_the_valence_band_eV": {"HSE06": 0.05, "screened hybrid": 0.37, "r²SCAN+rVV10": -0.18, "rev-vdW-DF2": -0.16, "r²SCAN+rVV10 with spin–orbit coupling": -0.18}, "below_the_conduction_band_eV": {"HSE06": 2.17, "screened hybrid": 2.43, "r²SCAN+rVV10": 1.79, "rev-vdW-DF2": 1.55, "r²SCAN+rVV10 with spin–orbit coupling": 1.78}}, {"transition": "(0/-1)", "from_the_vacuum_eV": {"HSE06": -4.58, "screened hybrid": -4.62, "r²SCAN+rVV10": -4.58, "rev-vdW-DF2": -4.71, "r²SCAN+rVV10 with spin–orbit coupling": -4.58}, "above_the_valence_band_eV": {"HSE06": 1.39, "screened hybrid": 1.68, "r²SCAN+rVV10": 1.03, "rev-vdW-DF2": 0.88, "r²SCAN+rVV10 with spin–orbit coupling": 1.02}, "below_the_conduction_band_eV": {"HSE06": 0.82, "screened hybrid": 1.12, "r²SCAN+rVV10": 0.58, "rev-vdW-DF2": 0.51, "r²SCAN+rVV10 with spin–orbit coupling": 0.58}}], "agreement_of_the_methods": "HSE06, r²SCAN+rVV10 and rev-vdW-DF2 agree on the sign of the formation energy from the elements, and span 0.07 eV, or 9% of the largest. HSE06, screened hybrid, r²SCAN+rVV10 and rev-vdW-DF2 agree on its charge at mid-gap. From the vacuum, the 4 functionals' (+1/0) levels span 0.17 eV, or 8% of HSE06's gap. From the vacuum, the 4 functionals' (0/-1) levels span 0.13 eV, or 6% of HSE06's gap.", "states": [{"charge": 1, "method": "HSE06", "net_spin_μB": 0, "structure": "One As lies 0.64 Å inwards and 0.13 Å sideways from a site of Se, with 1 Se at 2.27 Å and 2 Pd at 2.33 Å. The sheet bends by 0.1 Å across the cell.", "Bader_charges_e": ["As +0.48"], "one_electron_levels_in_the_gap_eV": {"HSE06": ["0.79: empty, 40% on As, 32% on Se, 28% on Pd", "1.92: empty, 54% on Se, 41% on Pd, 5% on As", "2.12 (×2): empty, 56% on Se, 42% on Pd"], "r²SCAN+rVV10 with spin–orbit coupling": ["0.35 (×2): empty", "1.41 (×2): empty", "1.54 (×4): empty"]}, "charge_correction_eV": 0.67, "nearest_atoms": ["As 0.00 0.00 -0.03", "Se -1.43 1.54 -0.88", "Pd 2.17 0.81 -0.13", "Pd -0.78 -2.19 -0.17", "Se 2.75 -1.46 -0.87", "Se 1.47 -2.82 0.60", "Se 1.51 3.04 0.59", "Se -3.03 -1.52 -0.88", "Pd -3.60 0.74 -0.17"]}, {"charge": 0, "method": "HSE06", "net_spin_μB": 1, "structure": "One As lies 0.27 Å inwards and 0.06 Å sideways from a site of Se, with 1 Se at 2.34 Å and 2 Pd at 2.38 Å.", "largest_moments_μB": ["As 0.50", "Se 0.10", "Pd 0.09", "Pd 0.08"], "Bader_charges_e": ["As +0.32"], "one_electron_levels_in_the_gap_eV": {"HSE06": ["0.20: up, filled, 45% on Se, 28% on Pd, 27% on As", "1.33: down, empty, 35% on Se, 34% on As, 31% on Pd"], "r²SCAN+rVV10 with spin–orbit coupling": ["0.18: filled", "0.74: empty"]}, "nearest_atoms": ["As 0.00 0.00 0.39", "Se -1.33 1.45 -0.88", "Pd -0.70 -2.22 -0.06", "Pd 2.21 0.75 -0.07", "Se 1.53 -2.88 0.68", "Se 1.54 2.97 0.64", "Se 2.79 -1.50 -0.78", "Se -2.91 -1.51 -0.81", "Pd -3.52 0.73 -0.09", "Pd -0.68 3.67 -0.12"]}, {"charge": -1, "method": "HSE06", "net_spin_μB": 0, "structure": "One As lies 0.05 Å outwards from a site of Se, with 1 Se at 2.42 Å and 2 Pd at 2.44 Å.", "Bader_charges_e": ["As +0.22"], "one_electron_levels_in_the_gap_eV": {"HSE06": ["0.17: filled, 64% on Se, 28% on Pd, 8% on As", "0.67: filled, 38% on Se, 32% on As, 30% on Pd"], "r²SCAN+rVV10 with spin–orbit coupling": ["0.12 (×2): filled", "0.54 (×2): filled"]}, "charge_correction_eV": 0.67, "nearest_atoms": ["As 0.00 0.00 0.73", "Se -1.26 1.38 -0.80", "Pd -0.64 -2.21 -0.03", "Pd 2.18 0.69 -0.11", "Se 1.52 2.89 0.66", "Se 1.57 -2.90 0.71", "Se -2.82 -1.48 -0.78", "Se 2.79 -1.54 -0.79", "Pd -3.49 0.72 -0.04", "Pd -0.67 3.63 -0.07"]}], "run_times": ["r²SCAN+rVV10 single point in our DFT code (48 atoms): 26 s on 4 vCPUs (AMD EPYC).", "r²SCAN+rVV10 rough relaxations of the search, up to eight in turn, in our DFT code, 14 runs (48 atoms): 62 to 1,550 s each on 4 vCPUs (AMD EPYC 9755).", "relaxations with a learned potential, and not DFT (48 atoms): 3 s on one shared H100.", "relaxations with the learned potential PET-MAD, and not DFT (48 atoms): 63 s on 16 vCPUs (Intel Xeon).", "r²SCAN+rVV10 single point in our DFT code, 5 runs (72 atoms): 30 to 151 s each on 16 vCPUs (AMD EPYC, Intel Xeon 6975P-C, Intel Xeon Platinum 8488C).", "r²SCAN+rVV10 relaxation in our DFT code, 5 runs (72 atoms): 88 to 234 s each on 16 vCPUs (AMD EPYC 9755, Intel Xeon 6975P-C).", "HSE06 single point in our DFT code (72 atoms): 16 s on one H200.", "HSE06 relaxation in our DFT code, 3 runs (72 atoms): 11 to 17 s each on one H100.", "HSE06 search for a lower electronic state in our DFT code, 3 runs (72 atoms): 33 to 40 s each on one H100.", "r²SCAN+rVV10 search for a lower electronic state in our DFT code, 3 runs (72 atoms): 264 to 530 s each on 16 vCPUs (AMD EPYC 9755, Intel Xeon 6975P-C).", "screened hybrid single point in our DFT code (72 atoms): 26 s on one H200.", "screened hybrid single point with a search for a lower electronic state in our DFT code, 3 runs (72 atoms): 38 to 76 s each on one H100.", "rev-vdW-DF2 single point in our DFT code (72 atoms): 23 s on 16 vCPUs (AMD EPYC).", "rev-vdW-DF2 relaxation with a search for a lower electronic state in our DFT code, 3 runs (72 atoms): 71 to 249 s each on 16 vCPUs (AMD EPYC 9755, Intel Xeon 6975P-C).", "r²SCAN+rVV10 spin–orbit single point in our DFT code (72 atoms): 11 s on one H200.", "r²SCAN+rVV10 spin–orbit single point with a search for a lower electronic state in our DFT code, 3 runs (72 atoms): 17 to 30 s each on one H100."]}